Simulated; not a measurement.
{"formula": "BaBi6O4(AsO4)4", "space_group": "P-1", "property": "refractive index and optical absorption", "method": {"name": "r²SCAN by independent particles, moved to HSE06's gap, without excitons, local fields, phonons or spin–orbit coupling", "program": "dft", "known_error": "In our tests on 54 crystals with direct gaps over 1.2 eV, it missed the refractive index measured below the gap by 3% on average, while Abbe numbers were about a quarter too high, and absorption near the edge was often only half the measured."}, "notes": ["If p, d or f levels of Bi form a band edge, spin–orbit coupling mixes them, which can brighten a weak or forbidden transition, though not one that parity forbids, and can shrink the spread between polarisations.", "The onsets share the error of HSE06's gap. In our tests on 56 compounds of Tl, Pb or Bi, HSE06 without spin–orbit coupling missed the measured gap by 0.5 eV on average, and was usually too wide.", "Coordinates of k are in the reciprocal axes of the conventional cell.", "The remaining notes are on the crystal's structure and ground state.", "With spin–orbit coupling a gap in r²SCAN is usually too narrow, so it needn't be nearer the real one than the gap without."], "caution": "Some of these results are doubtful; see the notes after them.", "structure": {"cell": {"a": 7.19, "b": 7.91, "c": 9.37, "alpha": 107.18, "beta": 93.46, "gamma": 111.48}, "sites": [["Ba", "1a", 0, 0, 0], ["Bi", "2i", 0.2032, 0.708, 0.6699], ["Bi", "2i", 0.3324, 0.1178, 0.5131], ["Bi", "2i", 0.4393, 0.7959, 0.0802], ["As", "2i", 0.0453, 0.2752, 0.7547], ["As", "2i", 0.3554, 0.4075, 0.2647], ["O", "2i", 0.0583, 0.7961, 0.4318], ["O", "2i", 0.1273, 0.2669, 0.2885], ["O", "2i", 0.135, 0.8212, 0.1513], ["O", "2i", 0.157, 0.5188, 0.8312], ["O", "2i", 0.2149, 0.1702, 0.7555], ["O", "2i", 0.3348, 0.9061, 0.8969], ["O", "2i", 0.3606, 0.3246, 0.0773], ["O", "2i", 0.3849, 0.6408, 0.3164], ["O", "2i", 0.4455, 0.9693, 0.6326], ["O", "2i", 0.4608, 0.6149, 0.6299]], "relaxed_in": "r²SCAN", "starting_structure": "a guess, made by putting other elements into another crystal's structure, and relaxing or resizing it with learned potentials"}, "values": {"refractive_index_at_long_wavelengths": 2.06, "electronic_permittivity": 4.25, "refractive_index_at_589_nm": 2.12, "refractive_index_at_589_nm_by_polarisation": {"at 24° from b": 2.09, "at 51° from c": 2.12, "at 43° from a": 2.14}, "birefringence_at_long_wavelengths": 0.042, "birefringence_at_589_nm": 0.047, "abbe_number": 28, "onset_of_direct_absorption_at_1_per_μm_eV": 4.79, "onset_above_band_gap_eV": 0.1, "onset_of_direct_absorption_at_10_per_μm_eV": 4.99, "direct_absorption_at_589_nm_per_μm": 0, "efficiency_of_an_ideal_solar_cell_0.5_μm_thick_by_direct_absorption_percent": 0.0}, "ground_state": {"method": "r²SCAN", "program": "dft", "energy_above_hull_meV_per_atom": 0, "magnetic_order": "none"}, "notes_on_the_results": {"notes": ["Every transition is moved up by 0.81 eV, which makes the least direct gap 4.71 eV, as in HSE06. The band gap in HSE06 is 4.69 eV, and without phonons nothing is absorbed between the two.", "The transition across r²SCAN's least direct gap, at a point near k = (0.43, 0.13, −0.16), is weak: its Kane energy 2|p|²/m is 0.10 eV, as a mean over polarisations. The first transition at that point whose mean Kane energy is 1 eV or more lies 0.79 eV higher.", "Some polarisation reaches 1 per μm at 4.77 eV, and at 4.85 eV all of them do, a spread of 0.08 eV. The first polarisation lies at 50° from a and the last at 47° from a, 68° apart.", "Up to 12 eV, the mean ε₂, smoothed by 0.1 eV, has a peak of 6.5 at 7.0 eV.", "Spin–orbit coupling, which is left out, narrows the least direct gap by 0.52 eV, and may move the onsets by as much.", "The remaining notes are on the crystal's structure and ground state.", "The ground state's band edges weren't searched for again with spin–orbit coupling, so its gap with that may be too wide.", "Without spin–orbit coupling, a wide gap in r²SCAN of an oxide of Bi is typically within about 10% of the measured edge of absorption."]}, "run_times": {"this_property": ["HSE06 single point with band energies (31 atoms, 18 k-points, bands at 9 k-points): 54 s on 16 vCPUs (AMD EPYC).", "r²SCAN single point with independent-particle optics (31 atoms, 48 k-points, 242 bands, k·p interpolation between the k-points): 61 s on 16 vCPUs (AMD EPYC).", "r²SCAN single point with independent-particle optics (31 atoms, 48 k-points, 1 k-point for the optics, 60 empty bands): 23 s on 16 vCPUs (AMD EPYC).", "Together these used 37 vCPU-minutes."]}}